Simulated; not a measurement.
{"material": "amorphous SiO₂/largely crystalline HfO₂ with an oxide layer of 75% Sr and 25% Ho", "family": "dipole layers between amorphous silica and largely crystalline hafnia", "design": {"dopant": "Sr", "codopant": "Ho", "share": 25}, "added_cations_1e14_per_cm2": {"Ho": 1.81, "Sr": 5.44}, "method": "Learned potentials made this structure. NEP89 quenched the two films, and PET-MAD relaxed them, and then, with every mass set to 25 u, melted the middle of the stack at 5000 K, held it at 3200 K for 4.5 ps, cooled it to 1400 K in 9 ps and then to 100 K, and relaxed it. r²SCAN in our DFT code at 500 eV (PAW, Γ point, dipole correction) then relaxed it for up to 12 steps, towards 0.12 eV/Å. Atoms tagged 0 stayed where the potentials put them, and those tagged 2 moved as one body. The undoped stacks' and crystalline oxides' values were calculated beforehand in our DFT code, with the same PAW files. A threshold shift is the vacuum step of a blank, which is the same stack with a layer of HfO₂, less this stack's. The learned potential is poor for open 4f shells, so it melted Y in place of Ho, and only the DFT relaxation tells the two apart. There Ho is trivalent, with its 4f electrons held in the core, so their levels are left out of the gap.", "check_against_measurements": "This method missed its check: for six elements, differences between mean shifts were 0.32 V off, where 0.25 was allowed and predicting no change gives 0.44. That supports a large change's direction, and not its size. The other quantities are unchecked. No measured shift was compared for Ho. Measured with Sr alone, in other stacks: the most negative of five caps of unknown dose (Kirsch et al., Applied Physics Letters, 2008), whose shifts were 0.25 to 0.6 V in size (Sivasubramani et al., VLSI Symposium 2007).", "limits": "There is no silicon channel, gate metal or fixed charge, and the layer was put at the interface by hand. The potentials have no explicit long-range electrostatics. PET-MAD's energies favour large dipoles more than r²SCAN's do, so it probably exaggerates differences between layers. The slab's free faces can set its gap. The melt's height is fixed by an assumed volume for each oxide, which the added thickness mostly repeats.", "note": "This is one small glass. Its step scatters from glass to glass by 0.6 to 1.2 V, depending on the layer, so only the mean of many is a prediction. A state's shares are as our DFT code divides it among the atoms, and another division would give other shares.", "caution": "Some of these results are doubtful; see the notes after them.", "zero_of_the_shifts": "The blank only adds HfO₂ to HfO₂, which should shift nothing, yet its vacuum step lies 0.26 ± 0.05 V from that of the stack with no layer, for an unknown cause. So the zero of these shifts is unsure by about that much, and those from the blank were mostly more negative than the measured ones.", "threshold_shift_of_all_cells_V": {"mean": -0.954, "standard_error": 0.081, "cells": 128, "mean_from_the_stack_with_no_layer": -0.689}, "r2SCAN": {"vacuum_step_hafnia_less_silica_eV": -1.205, "slab_gap_eV": 3.79, "highest_filled_state_shares": {"O": 0.93, "Si": 0.0, "Hf": 0.02, "Sr": 0.04, "Ho": 0.01}, "lowest_empty_state_shares": {"O": 0.39, "Si": 0.0, "Hf": 0.61, "Sr": 0.0, "Ho": 0.0}, "threshold_shift_V": -0.21, "largest_force_left_eV_per_angstrom": 0.084, "dopants": {"Ho": {"effective_coordination_number": 5.7, "oxygen_bond_angstrom": 2.248, "share_of_its_oxygens_on_Si": 0.25, "share_of_its_oxygens_on_Hf": 0.75}, "Sr": {"effective_coordination_number": 4.71, "oxygen_bond_angstrom": 2.473, "share_of_its_oxygens_on_Si": 0.52, "share_of_its_oxygens_on_Hf": 0.48}}, "Si_O_Si_bridges": 44, "oxygens_on_one_Si": 8, "O_O_bonds": 0}, "structure_from_the_learned_potentials": {"cell_angstrom": [10.5, 10.5, 29.0], "elements": "O O O O O Si Si O Si Si Si O Si Si O O O Si O Si Si O O Si Si Si O O O O O Si O O O O O O O O Si O O O Si O O O O O O O O Si O O O Si Si O Si Si Si O Si O Si O O O O O Hf O O O Hf O Hf O O O O O O O Hf O O O Hf Hf O O O O Hf O O O O O O Hf Hf O Hf O Hf O O Hf O O Hf Hf O O Hf O Hf O Hf O Hf O Hf O O Hf O Hf O O Hf O O O O O O O Hf Hf Sr O Sr Sr Sr Ho O O O Sr Sr O Ho O O O O", "tags": "10101100000011110010110100110001001100111010000101011100101101001011011021122222121211221221222121211111111222211122211221121112221212122121121111111111111111111", "positions_angstrom": [[0.924, 1.405, 12.096], [6.463, 9.793, 5.195], [8.612, 5.905, 12.264], [7.145, 3.904, 5.576], [7.063, 3.844, 11.715], [9.546, 0.796, 9.042], [5.062, 9.721, 6.033], [4.737, 3.018, 6.119], [2.286, 0.317, 6.113], [1.471, 7.931, 7.382], [6.609, 5.971, 8.468], [3.157, 4.156, 7.849], [1.738, 7.103, 10.356], [10.172, 6.443, 12.722], [1.353, 7.979, 9.024], [4.714, 4.059, 13.053], [5.326, 6.929, 8.094], [5.747, 4.28, 6.311], [3.08, 7.574, 11.152], [3.699, 2.698, 7.309], [1.404, 0.386, 10.98], [4.936, 2.232, 11.073], [3.79, 0.089, 5.477], [5.658, 3.079, 12.277], [8.681, 3.822, 6.144], [6.807, 9.943, 8.462], [0.146, 10.468, 9.943], [4.596, 9.652, 11.83], [4.597, 8.189, 5.923], [6.177, 4.528, 7.862], [0.676, 4.201, 8.488], [3.762, 1.994, 10.003], [8.748, 3.639, 7.764], [8.982, 10.395, 5.256], [0.458, 6.903, 11.323], [6.853, 5.909, 10.06], [1.889, 9.407, 6.824], [8.011, 6.479, 7.748], [9.772, 2.274, 9.724], [7.925, 0.538, 9.071], [2.172, 4.321, 9.101], [4.516, 2.015, 8.528], [6.195, 1.899, 13.305], [9.978, 0.842, 7.472], [9.97, 1.032, 5.856], [5.452, 10.163, 7.572], [8.366, 7.775, 5.433], [2.626, 3.175, 10.135], [2.732, 6.909, 7.13], [1.864, 9.604, 11.925], [0.962, 0.732, 5.249], [3.281, 8.267, 13.75], [2.789, 0.698, 10.152], [3.271, 8.78, 12.22], [9.45, 2.54, 5.497], [2.49, 1.681, 6.986], [6.392, 7.826, 12.331], [7.912, 9.303, 5.774], [6.155, 9.141, 11.483], [6.342, 9.156, 9.819], [9.066, 6.73, 6.488], [7.844, 5.142, 11.076], [4.341, 6.862, 6.784], [4.889, 5.607, 5.879], [7.326, 0.687, 13.323], [9.337, 5.275, 5.806], [9.726, 3.72, 9.006], [7.198, 10.344, 11.958], [0.046, 7.358, 6.818], [2.298, 5.696, 9.834], [9.138, 4.617, 10.208], [7.828, 9.237, 7.408], [9.601, 9.452, 22.265], [1.505, 5.839, 19.776], [3.879, 7.448, 18.062], [0.214, 0.702, 21.985], [6.932, 7.702, 23.356], [5.781, 2.452, 23.795], [4.342, 2.45, 22.276], [2.973, 9.444, 23.738], [1.394, 0.546, 18.407], [0.529, 5.952, 23.801], [0.053, 2.389, 16.228], [5.782, 5.955, 23.795], [3.876, 5.884, 15.842], [9.498, 2.483, 20.098], [6.933, 4.203, 23.361], [2.972, 5.947, 23.749], [3.823, 9.387, 19.998], [0.214, 4.2, 21.988], [9.598, 2.452, 22.268], [2.76, 7.458, 19.738], [2.936, 0.7, 21.79], [5.462, 4.2, 21.979], [2.973, 2.443, 23.754], [4.055, 5.877, 20.182], [9.6, 5.952, 22.264], [4.223, 2.518, 20.118], [0.529, 2.45, 23.805], [9.299, 7.704, 17.912], [7.006, 2.31, 19.722], [4.428, 0.775, 18.194], [9.342, 9.456, 20.149], [5.575, 2.629, 18.359], [0.239, 6.079, 18.169], [6.63, 4.526, 18.442], [0.224, 9.571, 17.508], [5.463, 7.698, 21.97], [4.344, 5.948, 22.275], [2.939, 7.688, 21.789], [8.22, 2.456, 23.733], [8.13, 7.869, 19.501], [6.376, 7.404, 18.583], [4.202, 4.065, 17.927], [1.681, 7.698, 23.374], [1.68, 4.197, 23.381], [8.189, 4.202, 21.776], [1.743, 2.547, 19.802], [5.344, 5.894, 17.343], [8.189, 0.706, 21.776], [6.93, 0.703, 23.358], [6.532, 6.225, 15.876], [2.948, 0.889, 19.624], [8.22, 9.453, 23.726], [2.862, 4.228, 19.525], [1.035, 6.489, 16.459], [8.268, 0.705, 19.701], [2.937, 4.19, 21.797], [0.53, 9.45, 23.802], [4.346, 9.448, 22.267], [6.946, 9.798, 19.121], [1.682, 0.698, 23.376], [1.564, 9.562, 16.083], [0.217, 7.703, 21.98], [8.188, 4.134, 19.62], [5.782, 9.452, 23.788], [8.221, 5.956, 23.728], [9.424, 9.807, 15.958], [8.191, 7.7, 21.773], [9.351, 0.85, 18.05], [9.009, 6.034, 20.052], [5.46, 0.702, 21.974], [0.31, 2.542, 18.22], [5.168, 9.144, 18.31], [4.893, 0.742, 15.402], [4.856, 9.127, 16.405], [7.992, 8.019, 15.128], [0.384, 9.955, 13.953], [9.907, 3.106, 12.37], [8.568, 1.293, 15.975], [6.541, 1.938, 16.77], [1.534, 4.187, 17.88], [0.369, 5.136, 13.38], [5.175, 6.254, 13.752], [1.775, 4.466, 15.428], [1.223, 8.128, 18.652], [2.878, 7.837, 15.977], [8.78, 1.353, 13.632], [9.944, 7.722, 13.658], [9.529, 4.28, 18.16], [6.986, 10.353, 14.664]]}, "structure_after_r2SCAN": {"cell_angstrom": [10.5, 10.5, 29.0], "elements": "O O O O O Si Si O Si Si Si O Si Si O O O Si O Si Si O O Si Si Si O O O O O Si O O O O O O O O Si O O O Si O O O O O O O O Si O O O Si Si O Si Si Si O Si O Si O O O O O Hf O O O Hf O Hf O O O O O O O Hf O O O Hf Hf O O O O Hf O O O O O O Hf Hf O Hf O Hf O O Hf O O Hf Hf O O Hf O Hf O Hf O Hf O Hf O O Hf O Hf O O Hf O O O O O O O Hf Hf Sr O Sr Sr Sr Ho O O O Sr Sr O Ho O O O O", "tags": "10101100000011110010110100110001001100111010000101011100101101001011011021122222121211221221222121211111111222211122211221121112221212122121121111111111111111111", "positions_angstrom": [[0.937, 1.477, 12.005], [6.463, 9.793, 5.195], [8.584, 5.97, 12.226], [7.145, 3.904, 5.576], [7.023, 3.913, 11.631], [9.504, 0.827, 9.026], [5.062, 9.721, 6.033], [4.737, 3.018, 6.119], [2.286, 0.317, 6.113], [1.471, 7.931, 7.382], [6.609, 5.971, 8.468], [3.157, 4.156, 7.849], [1.716, 7.145, 10.326], [10.119, 6.583, 12.645], [1.358, 8.028, 9.006], [4.625, 4.2, 12.9], [5.326, 6.929, 8.094], [5.747, 4.28, 6.311], [3.069, 7.602, 11.112], [3.699, 2.698, 7.309], [1.366, 0.435, 10.888], [4.903, 2.267, 11.04], [3.79, 0.089, 5.477], [5.598, 3.208, 12.183], [8.681, 3.822, 6.144], [6.807, 9.943, 8.462], [0.087, 10.483, 9.915], [4.554, 9.728, 11.68], [4.597, 8.189, 5.923], [6.177, 4.528, 7.862], [0.676, 4.201, 8.488], [3.733, 2.017, 9.977], [8.748, 3.639, 7.764], [8.982, 10.395, 5.256], [0.4, 7.013, 11.243], [6.842, 5.977, 10.052], [1.889, 9.407, 6.824], [8.011, 6.479, 7.748], [9.743, 2.298, 9.719], [7.886, 0.582, 9.036], [2.169, 4.344, 9.094], [4.516, 2.015, 8.528], [6.145, 2.078, 13.238], [9.978, 0.842, 7.472], [9.97, 1.032, 5.856], [5.452, 10.163, 7.572], [8.366, 7.775, 5.433], [2.615, 3.208, 10.136], [2.732, 6.909, 7.13], [1.812, 9.646, 11.806], [0.962, 0.732, 5.249], [3.254, 8.421, 13.634], [2.744, 0.732, 10.053], [3.233, 8.876, 12.103], [9.45, 2.54, 5.497], [2.49, 1.681, 6.986], [6.425, 8.0, 12.361], [7.912, 9.303, 5.774], [6.132, 9.243, 11.431], [6.364, 9.129, 9.791], [9.066, 6.73, 6.488], [7.838, 5.196, 11.043], [4.341, 6.862, 6.784], [4.889, 5.607, 5.879], [7.253, 0.858, 13.176], [9.337, 5.275, 5.806], [9.723, 3.74, 9.001], [7.107, 10.521, 11.816], [0.046, 7.358, 6.818], [2.254, 5.72, 9.83], [9.136, 4.668, 10.18], [7.828, 9.237, 7.408], [9.426, 9.806, 21.95], [1.347, 6.176, 19.481], [3.721, 7.795, 17.792], [0.039, 1.056, 21.671], [6.758, 8.056, 23.041], [5.606, 2.806, 23.48], [4.167, 2.804, 21.961], [2.798, 9.797, 23.423], [1.236, 0.888, 18.122], [0.354, 6.306, 23.486], [-0.086, 2.688, 15.941], [5.607, 6.309, 23.48], [3.734, 6.183, 15.626], [9.338, 2.827, 19.79], [6.758, 4.556, 23.046], [2.797, 6.301, 23.434], [3.662, 9.738, 19.706], [0.04, 4.554, 21.674], [9.423, 2.806, 21.953], [2.587, 7.797, 19.443], [2.761, 1.054, 21.475], [5.286, 4.554, 21.664], [2.798, 2.796, 23.439], [3.898, 6.218, 19.861], [9.425, 6.306, 21.949], [4.063, 2.854, 19.81], [0.354, 2.803, 23.49], [9.124, 8.013, 17.597], [6.844, 2.645, 19.427], [4.267, 1.104, 17.876], [9.19, 9.803, 19.831], [5.422, 2.955, 18.067], [0.072, 6.399, 17.878], [6.444, 4.853, 18.195], [0.085, 9.9, 17.246], [5.288, 8.052, 21.655], [4.169, 6.302, 21.96], [2.764, 8.042, 21.475], [8.045, 2.81, 23.418], [7.982, 8.21, 19.194], [6.221, 7.74, 18.309], [4.027, 4.368, 17.622], [1.506, 8.051, 23.06], [1.505, 4.551, 23.066], [8.014, 4.556, 21.461], [1.584, 2.878, 19.511], [5.187, 6.208, 17.119], [8.014, 1.06, 21.461], [6.755, 1.057, 23.044], [6.397, 6.455, 15.671], [2.798, 1.226, 19.316], [8.045, 9.807, 23.411], [2.698, 4.56, 19.229], [0.914, 6.801, 16.197], [8.097, 1.044, 19.392], [2.762, 4.544, 21.482], [0.355, 9.804, 23.487], [4.171, 9.802, 21.952], [6.803, 10.135, 18.8], [1.507, 1.052, 23.062], [1.434, 9.857, 15.835], [0.042, 8.057, 21.666], [8.031, 4.474, 19.314], [5.606, 9.806, 23.474], [8.046, 6.31, 23.413], [9.286, 10.108, 15.72], [8.016, 8.054, 21.458], [9.2, 1.192, 17.761], [8.864, 6.374, 19.743], [5.284, 1.056, 21.659], [0.149, 2.864, 17.941], [5.019, 9.472, 18.034], [4.776, 1.018, 15.171], [4.741, 9.409, 16.14], [7.852, 8.245, 14.964], [0.215, 10.131, 13.745], [9.983, 3.236, 12.341], [8.439, 1.589, 15.728], [6.425, 2.257, 16.508], [1.356, 4.518, 17.62], [0.374, 5.303, 13.274], [5.042, 6.419, 13.593], [1.735, 4.746, 15.244], [1.05, 8.451, 18.366], [2.741, 8.126, 15.773], [8.724, 1.501, 13.422], [9.846, 7.875, 13.534], [9.347, 4.609, 17.842], [6.897, 10.562, 14.522]]}, "notes_on_the_results": {"known_limit": "Where our DFT code holds a lanthanide's 4f shell in the core, it uses pslibrary's PAW files with an added f projector. That projector was set by agreement with VASP, so a repeat in VASP isn't wholly independent. "}, "run_times": ["melt and quench of 2 cells with the learned potential PET-MAD, 64 runs (161 atoms): 2,515 to 6,656 s each on 4 vCPUs (AMD EPYC, Intel Xeon).", "r²SCAN relaxation in our DFT code, 128 runs (161 atoms): 128 to 1,848 s each on 16 vCPUs (AMD EPYC, Intel Xeon).", "HSE06 single point in our DFT code, 4 runs (161 atoms): 502 to 836 s each on 16 vCPUs (AMD EPYC, Intel Xeon)."]}